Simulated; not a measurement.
{"formula": "Ti2PdZn8", "space_group": "C2/m", "property": "plasma frequency and Fermi velocity", "method": {"name": "r²SCAN", "program": "The DFT code and BoltzTraP2 26.3.1", "known_error": "In our tests on 28 metals, its plasma frequencies missed the measured ones by 13% in the median and were mostly too high, most of all in the magnets Fe and FeSn, at 1.7 and 2.6 times the measured."}, "notes": ["BoltzTraP2 interpolated the bands from 1487 irreducible k-points. The sums over the Fermi surface are at 300 K, without spin–orbit coupling. The plasma frequency is Drude's, unscreened. All electrons are taken to have one mean free path λ, which isn't calculated. Correlations that make electrons heavier are left out.", "These are the figures of the magnetic order that is given, and can change much with that order.", "The remaining notes are on the crystal's structure and ground state.", "r²SCAN can give a metal moments that are too large, or that the real one lacks, and can choose the wrong order."], "structure": {"cell": {"a": 13.805, "b": 4.011, "c": 5.951, "beta": 104.8}, "sites": [["Ti", "4i", 0.2734, 0, 0.3642], ["Pd", "2a", 0, 0, 0], ["Zn", "4i", 0.09, 0, 0.4508], ["Zn", "4i", 0.1747, 0, 0.8932], ["Zn", "4i", 0.3628, 0, 0.8431], ["Zn", "4i", 0.4642, 0, 0.2797]], "relaxed_in": "r²SCAN", "starting_structure": "a calculated one from the Alexandria database"}, "values": {"plasma_frequency_eV": 3.3, "rms_fermi_velocity_1e5_m_per_s": 4.06, "resistivity_times_mean_free_path_1e-16_ohm_m2": 19.7, "lowest_plasma_frequency_eV": 2.45, "highest_plasma_frequency_eV": 4.29, "resistivity_times_mean_free_path_along_best_axis_1e-16_ohm_m2": 11.8, "resistivity_times_mean_free_path_along_worst_axis_1e-16_ohm_m2": 35.1}, "ground_state": {"method": "r²SCAN", "program": "dft", "energy_above_hull_meV_per_atom": 95, "magnetic_order": "antiferromagnetic"}, "notes_on_the_results": {"notes": ["The plasma frequency is 4.29 eV along b, 2.88 normal to the ab plane and 2.45 along a, with a root mean square of 3.30. On their own k-mesh, these sums have 0.37 states per eV and atom at the Fermi level.", "The resistivity times λ is 11.8 × 10⁻¹⁶ Ω m² along b, 25.3 normal to the ab plane and 35.1 along a, with a harmonic mean of 19.7."]}, "run_times": {"this_property": ["r²SCAN single point with band energies, 9 runs (22 atoms, 320 k-points, spin-polarised): from 2.5 min (bands at 482 k-points) to 5.0 min (bands at 320 k-points) on 16 vCPUs (Intel Xeon), summing to 33 min.", "BoltzTraP2, band interpolation and Boltzmann transport, 4 runs (22 atoms, 24 bands): from 3 s (64 irreducible k-points) to 12 s (1,487 irreducible k-points) on 4 vCPUs (Intel Xeon), summing to 24 s.", "Together these used 8.8 vCPU-hours."]}}